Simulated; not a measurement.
{"formula": "SrAgSeF", "space_group": "P4/nmm", "property": "Seebeck coefficient against doping and temperature", "of": {"carriers": "holes"}, "method": {"name": "Boltzmann equation at a constant relaxation time, on r²SCAN's bands with spin–orbit coupling", "program": "The DFT code and BoltzTraP2 26.3.1", "known_error": "In our only tests with gaps over 1 eV in r²SCAN, on three oxides and TiCoSb, whose gaps reach 2.2 eV, it fell short of all 14 measured coefficients, typically by a third. Our checks add no k-points between the lines that a note describes, so a value can occasionally be off by several times what they show, above all where many bands cross near an edge, as in a supercell."}, "notes": ["Each mass is that of one parabolic band with as many holes and the same conductivity or Seebeck coefficient.", "While one sign of carrier conducts, the coefficient depends on how the relaxation time changes with energy, and not on its length. The second set of values has scattering in proportion to the density of states, which in doped crystals missed measurements by more, nearly always falling short, and sometimes had the wrong sign.", "Doping only moves the Fermi level in the static crystal's bands, which is crude at 10²¹ per cm³. Phonon drag and polarons are left out, and whether the crystal can be so doped or so heated isn't calculated.", "The remaining notes are on the crystal's structure and ground state.", "r²SCAN puts Cu's and Ag's filled d levels too high, so such a compound's gap is typically 0.6 to 1.1 eV too narrow, and can close."], "caution": "Some of these results are doubtful; see the notes after them.", "structure": {"origin_choice": 2, "cell": {"a": 4.159, "c": 9.329}, "sites": [["Ag", "2a", 0.75, 0.25, 0], ["Sr", "2c", 0.25, 0.25, 0.3523], ["Se", "2c", 0.25, 0.25, 0.8025], ["F", "2b", 0.75, 0.25, 0.5]], "relaxed_in": "r²SCAN", "starting_structure": "a calculated one, made by putting other elements into a structure from the Materials Project or the Crystallography Open Database and relaxing it with the learned potential PET-OMat"}, "values": {"net_doping_per_cm3": [1e+18, 1e+19, 1e+20, 1e+21], "seebeck_coefficient_microvolt_per_K": {"300 K": [545, 349, 168, 68], "600 K": [658, 461, 270, 113], "900 K": [718, 520, 325, 145]}, "seebeck_coefficient_with_scattering_by_density_of_states_microvolt_per_K": {"300 K": [488, 293, 115, 40], "600 K": [589, 391, 202, 72], "900 K": [646, 454, 260, 99]}, "seebeck_coefficient_by_axis_microvolt_per_K": {"a": {"300 K": [546, 349, 168, 68], "600 K": [658, 461, 270, 113], "900 K": [717, 520, 324, 145]}, "c": {"300 K": [452, 256, 100, 118], "600 K": [678, 484, 321, 220], "900 K": [802, 630, 441, 262]}}, "conductivity_over_relaxation_time_1e18_per_ohm_m_s": {"300 K": [0.027, 0.27, 2.4, 20], "600 K": [0.022, 0.22, 2.1, 19], "900 K": [0.02, 0.2, 2.0, 18]}, "conductivity_over_relaxation_time_by_axis_1e18_per_ohm_m_s": {"a": {"300 K": [0.04, 0.4, 3.6, 30], "600 K": [0.033, 0.33, 3.2, 29], "900 K": [0.03, 0.3, 2.9, 27]}, "c": {"300 K": [0.00036, 0.0033, 0.017, 0.15], "600 K": [0.0002, 0.0019, 0.018, 0.23], "900 K": [0.00025, 0.0025, 0.025, 0.33]}}, "undoped_seebeck_coefficient_microvolt_per_K": {"900 K": -475}, "undoped_seebeck_coefficient_with_scattering_by_density_of_states_microvolt_per_K": {"900 K": -816}, "undoped_seebeck_coefficient_by_axis_microvolt_per_K": {"a": {"900 K": -369}, "c": {"900 K": -900}}, "undoped_conductivity_over_relaxation_time_1e18_per_ohm_m_s": {"900 K": 0.00068}, "undoped_conductivity_over_relaxation_time_by_axis_1e18_per_ohm_m_s": {"a": {"900 K": 0.00082}, "c": {"900 K": 0.00041}}, "undoped_carriers_of_each_sign_per_cm3": {"900 K": 7300000000000000.0}, "fermi_level_below_the_valence_band_top_eV": {"300 K": [-0.1, -0.04, 0.03, 0.18], "600 K": [-0.27, -0.15, -0.02, 0.17], "900 K": [-0.45, -0.27, -0.09, 0.14]}, "conductivity_mass_in_electron_masses": {"300 K": [1.1, 1.1, 1.2, 1.4], "600 K": [1.3, 1.3, 1.3, 1.5], "900 K": [1.4, 1.4, 1.4, 1.6]}, "seebeck_mass_in_electron_masses": {"300 K": [1.5, 1.5, 1.6, 2.3], "600 K": [1.8, 1.8, 1.9, 2.1], "900 K": [1.9, 1.9, 1.9, 1.9]}, "highest_power_factor_over_relaxation_time_1e10_W_per_m_K2_s": {"300 K": 9.3, "600 K": 25, "900 K": 38}, "doping_at_that_power_factor_per_cm3": {"300 K": 9e+20, "600 K": 8e+20, "900 K": 8e+20}, "seebeck_coefficient_at_that_power_factor_microvolt_per_K": {"300 K": 74, "600 K": 130, "900 K": 159}, "with_a_coefficient_of_at_least_100_microvolt_per_K": {"highest_power_factor_over_relaxation_time_1e10_W_per_m_K2_s": {"300 K": 7.9}, "doping_at_that_power_factor_per_cm3": {"300 K": 4e+20}, "seebeck_coefficient_at_that_power_factor_microvolt_per_K": {"300 K": 101}}, "gap_of_these_bands_eV": 1.47}, "ground_state": {"method": "r²SCAN", "program": "dft", "energy_above_hull_meV_per_atom": 0, "magnetic_order": "none"}, "notes_on_the_results": {"notes": ["The bands have a gap of 1.47 eV, against a gap of 1.55 eV without spin–orbit coupling.", "Within 0.3 eV of their top, the valence bands have maxima at Γ (one valley) and at Γ (one valley, 0.14 eV lower).", "The sums count the calculated bands' states within 1.2 eV of the band edges, with BoltzTraP2's limit on the Fermi function's argument (fd._FD_XMAX) set to 60. For the second set, our script finds the mean squared velocity at each energy in bins of 0.005 meV, on up to eight randomly shifted k-meshes.", "BoltzTraP2 interpolated the bands from 461 k-points that symmetry leaves distinct, and misses further points near the edges by about 1 meV. The crystal's lattice planes lie up to 9.3 Å apart, so each k-point near a band edge was put on a line of 16 across the zone, at right angles to those planes. As a check, the sums were repeated with lines of half as many, and with a Fourier series that is smoother from one line to the next, each time with other random shifts. That changes the given tables of Seebeck coefficients and conductivities by 1% or less, with a coefficient's size taken as at least 86 μV/K and at most 500.", "The undoped values hang on the gap, and the coefficient above all on the assumption that electrons and holes have the same relaxation time. At 900 K they hold only for a perfect crystal, since a real one's defects can outnumber so few carriers. At 300 and 600 K so few carriers cross the gap that they aren't given.", "The values without an axis are for grains of all orientations side by side. It can conduct under 5% as well along c as it does at best, so the coefficient there is of little use, and a few carriers of the other sign can set it.", "The highest power factor is sought among the dopings of 10¹⁷ to 10²¹ per cm³ that give the coefficient the carriers' own sign, and leave the Fermi level within 0.5 eV of the gap. At 300 K its coefficient is under 100 μV/K in size, so the carriers' own conduction of heat would leave a poor thermoelectric."]}, "run_times": {"this_property": ["r²SCAN+SOC single point with band energies, 3 runs (8 atoms, 64 k-points): from 10 s (bands at 40 k-points) to 12 s (bands at 52 k-points) on 16 vCPUs (AMD EPYC), summing to 34 s.", "r²SCAN+SOC single point with band energies, 2 runs (8 atoms, 64 k-points): 2.4 min (bands at 167 k-points) and 3.3 min (bands at 166 k-points) on 4 vCPUs (Intel Xeon).", "BoltzTraP2, band interpolation and Boltzmann transport, 3 runs (8 atoms, 5 bands): from 11 s (251 irreducible k-points) to 13 s (461 irreducible k-points) on 4 vCPUs (AMD EPYC), summing to 36 s.", "BoltzTraP2, band interpolation and search for valleys (8 atoms, 5 bands, 134 irreducible k-points): 2 s on 4 vCPUs (AMD EPYC).", "Together these used 35 vCPU-minutes."]}}